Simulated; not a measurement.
{"formula": "CrNbO4", "space_group": "Pbcn", "property": "band gap and magnetic moments under pressure", "method": {"name": "r²SCAN+U (U = 1 eV on Cr), from cells of slightly less and more volume with the shape and atoms relaxed, at 0 K", "program": "dft", "known_error": "In our tests of r²SCAN on nine mostly stiff crystals without moments, the gap's dE/d ln V was on average 1.0 eV from the measured one and its dE/dP 7 meV per GPa, though a soft crystal's error per GPa can be many times that, and those tests say nothing of a magnet's slopes."}, "notes": ["The remaining notes are on the crystal's structure and ground state.", "In our tests on oxides, the gap in r²SCAN with a U missed measured ones by 0.5 eV on average, and was about as often too wide as too narrow.", "r²SCAN+U can choose the wrong magnetic order, or give one to a crystal that really has none."], "caution": "Some of these results are doubtful; see the notes after them.", "structure": {"cell": {"a": 4.514, "b": 11.574, "c": 4.868}, "sites": [["Cr", "4c", 0, 0.0645, 0.25], ["Nb", "4c", 0, 0.3283, 0.25], ["O", "8d", 0.2289, 0.1899, 0.0768], ["O", "8d", 0.2425, 0.0612, 0.5836]], "relaxed_in": "r²SCAN+U (U = 1 eV on Cr)", "starting_structure": "a calculated one from the Materials Project"}, "values": {"gap_slope_with_pressure_meV_per_GPa": -0.8, "gap_slope_with_log_volume_eV": 0.2, "least_direct_gap_slope_with_log_volume_eV": 0.21, "log_moment_slope_with_log_volume": 0.25, "hydrostatic_bulk_modulus_GPa": 244}, "measured": ["Measured on CrNbO4 (alloy, P42/mnm): bulk modulus 180 GPa."], "ground_state": {"method": "r²SCAN+U", "program": "dft", "energy_above_hull_meV_per_atom": 0, "band_gap_eV": 2.18, "magnetic_order": "antiferromagnetic"}, "notes_on_the_results": {"notes": ["With 2% less and more volume (steps of 0.02 in ln V), and the shape and atoms relaxed, in the same magnetic order, the pressure changes by +5.08 and −4.67 GPa, which is a bulk modulus of 244 GPa. Each 1% of volume changes a by 0.36%, b by 0.32% and c by 0.32%.", "The r²SCAN+U gap changes by −5 meV when squeezed and by +3 meV when stretched, so dE/d ln V is 0.20 eV and dE/dP is −0.8 meV per GPa.", "The least direct gap changes by −5 meV when squeezed and by +3 meV when stretched, so its dE/d ln V is 0.21 eV and its dE/dP is −0.9 meV per GPa.", "The integral of the spin density's size, which is 0.51 μB per atom, changes by −0.50% when squeezed and by +0.52% when stretched, so d ln m/d ln V is 0.25.", "A slope of under 1 eV in the volume is within the method's error, so even its sign is unsure."]}, "run_times": {"this_property": ["r²SCAN+U relaxation in a fixed cell, 6 runs (24 atoms, 168 k-points, spin-polarised): from 40 s (2 steps) to 77 s (5 steps) on 16 vCPUs, summing to 5.8 min.", "r²SCAN+U single point with band energies, 3 runs (24 atoms, 168 k-points, bands at 40 k-points, spin-polarised): 27 to 31 s each on 16 vCPUs (AMD EPYC), summing to 89 s.", "Together these used 2.0 vCPU-hours."]}}